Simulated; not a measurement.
{"formula": "Ho2Co12P7", "space_group": "P-6", "property": "magnetic moments under pressure", "method": {"name": "r²SCAN, from cells of slightly less and more volume with the shape and atoms relaxed, at 0 K", "program": "our DFT code", "known_error": "In our tests of r²SCAN on three strongly magnetic metals, the net moment's fall with pressure was within 12% of the measured one in two of them, but three times too small in YFe₂, and in 29 crystals whose d ln m/d ln V was 1 or more, another meta-GGA found no magnetic order in half, and typically differed by a factor of two in the rest; none of those tests used our PAW files with 4f in the core."}, "notes": ["The remaining notes are on the crystal's structure and ground state.", "Ho is calculated as trivalent, with its 4f electrons held in the core, so their moment and levels are left out. Its PAW file is pslibrary's, regenerated with an added f projector that was set by agreement with VASP.", "r²SCAN puts the magnetic metals Cr, Fe and Co too low in energy beside many of their compounds, so one that has been made can seem unstable, most of all where that element is among its competing phases.", "r²SCAN can give a metal moments that are too large, or that the real one lacks, and can choose the wrong order."], "caution": "Some of these results are doubtful; see the notes after them.", "structure": {"cell": {"a": 8.905, "c": 3.584}, "sites": [["Ho", "1a", 0, 0, 0], ["Ho", "1d", "1/3", "2/3", 0.5], ["Co", "3j", 0.0986, 0.3931, 0], ["Co", "3j", 0.3937, 0.2143, 0], ["Co", "3k", 0.0488, 0.7662, 0.5], ["Co", "3k", 0.54, 0.1087, 0.5], ["P", "1e", "2/3", "1/3", 0], ["P", "3j", 0.0759, 0.6304, 0], ["P", "3k", 0.2629, 0.0412, 0.5]], "relaxed_in": "r²SCAN", "starting_structure": "a calculated one from the Materials Project"}, "values": {"log_moment_slope_with_log_volume": null, "hydrostatic_bulk_modulus_GPa": null}, "ground_state": {"method": "r²SCAN", "program": "our DFT code", "energy_above_hull_meV_per_atom": 1, "magnetic_order_without_4f_moments": "ferromagnetic"}, "notes_on_the_results": {"notes": ["Under pressure the cell has a strain that costs next to nothing, so no slope is given.", "Its elastic constants didn't settle whether the structure is mechanically stable, and these results are for it with its symmetry kept."]}, "run_times": {"this_property": ["Our DFT code, r²SCAN relaxation in a fixed cell, 3 runs (21 atoms, 504 k-points, spin-polarised): from 2.1 min (6 steps) to 4.6 min (5 steps) on 16 vCPUs, summing to 9.3 min."]}}